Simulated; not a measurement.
{"what": "The passage of one H₂O molecule from the gas through hexagonal bilayer SiO₂ with no defect.", "series": ["Gases through hexagonal bilayer SiO₂ with no defect (the gas changes)", "H₂O through openings in hexagonal bilayer SiO₂ (the opening changes)", "H₂O through sheets with no defect (the sheet changes)"], "method": "Plane-wave PAW DFT in VASP 6.6.1, with Gaussian smearing of 0.01 eV, and a correction of the energy for the cell's dipole. Structures, and every value that names no other method, are from r²SCAN+rVV10 on Γ alone, at its own lattice constant. Structures, paths and vibrations are on quicker settings (450 eV, coarser grids and softer datasets), and the values under energies are single points at 500 eV. At each minimum and top the next lower total moment was tried too. So was the next higher, if the free guest and the empty sheet have that much, if moments were opposed, or if the gap for turning a spin was under 1.2 eV. Where a low-lying state had two or more unpaired electrons on separate atoms, one start with those opposed was tried as well. The values of HSE06+D3(BJ), rev-vdW-DF2, RPBE+D3(0) are single points at those structures, from r²SCAN+rVV10's lowest spin state and any of another total within 0.4 eV, and not their own minima or saddles. D3 is added by the library dftd3, with no three-body term. The periodic cell is neutral, with one guest, and the sheet free-standing, with no substrate or field. Spin is collinear, with no spin–orbit coupling. Energies are static, with no zero-point or thermal terms, except where they say so.", "search": "The learned potential PET-MAD-S 1.6 proposed the structures. It relaxed the gas from 36 random places and turns within the sheet, each at a fixed height and within 2.8 Å of the cell's middle, and from ten above it. From 5 of the lowest of those in which the gas and the sheet stayed whole, it pulled the gas out to both sides, which gave 5 whole ways through. r²SCAN+rVV10 followed the lowest 2 unlike ones from end to end, by our own optimiser: each image was relaxed across the path, with a spring to its proposed place, and the saddles of any highest humps were then converged with no spring. A saddle's order was tested only in the gas's own vibrations. Minima were relaxed in r²SCAN+rVV10 with every atom free and the cell fixed. No way was tried on which the gas comes out in pieces or changes atoms with the sheet, and reactions weren't searched for, so a lower route or minimum may exist.", "lab_check": "This kind missed four of its five marks against measurements, in r²SCAN+rVV10, one of them only for want of two rates. The barriers out of bilayer silica's cage for Ar, Kr and Xe are 1% under, 11% over and 22% over those that we infer from release temperatures on Ru (Zhong et al., Adv. Funct. Mater. 29, 1806583), so their rise from Ar to Xe is 57% too steep. Ten wells on graphene are 19% deeper in all than values scaled from graphite's, and neon's twice as deep. Three wells' heights are within 4%. Of twelve measured limits on rates through perfect sheets, ten are met, and for two we have no rate. We found no measured barrier for a known vacancy, boundary or hole, so those are unchecked.", "known_errors": "The search can miss a lower path or minimum. Eight random cases were searched again, harder and from another seed: seven gave the same within 2 meV, and one a top 16% higher. In cells 1.8 times as large, three cases on graphene and h-BN had tops and wells within 7%. The other functionals are at the main one's lattice constant, so part of their spread is strain. In graphene and h-BN, RPBE gains about 0.8 eV for each Å by which the sheet's bonds lengthen in all, which can be most of a low barrier, and rev-vdW-DF2 a third of that. On the chalcogenides that turns the relaxations' noise into up to 0.01 eV, or all of helium's well. ", "definitions": "Energies count from the free, relaxed gas and the empty sheet, unless they say otherwise. The path runs from above the sheet to below it. A height is that of the gas's centre of mass over the sheet's middle plane, as that lies about the opening. A well is a minimum in which the gas is whole, and none of its atoms lies within 1.2 times their covalent radii's sum of one of the sheet's. A minimum that fails that test counts as bonded, but for a noble gas's. The energy that is simply called the well's is that of the lowest before the path's first hump, or where the faces are alike, of any deeper one after its last, whose mirror image would come first. One within the opening is any between the first and last humps, and can lie outside the sheet. The contacts are the shortest, and the tightest for the atoms' covalent radii, and needn't be whole shells. An element's widening is the mean move, away from the gas and within the sheet's plane, of its atom that is nearest to the gas and any up to 0.3 Å further. A tilt is the angle of the line from its O to the mean of its H from the upward normal.", "empty_sheet": {"cell": "Si28O56", "lattice_constant_A": 5.261, "faces_are_alike": true, "widest_straight_channel_radius_to_the_nuclei_A": 2.61, "cell_moment_muB": 0, "gap_between_the_cells_levels_at_Γ_eV": {"r²SCAN+rVV10": 6.09, "HSE06+D3(BJ)": 7.34}}, "free_gas": {"bonds_A": ["O–H 0.964", "O–H 0.964"], "moment_muB": 0}, "energies": {"top_over_the_free_gas_eV": {"r²SCAN+rVV10": 0.074, "HSE06+D3(BJ)": 0.242, "rev-vdW-DF2": 0.21, "RPBE+D3(0)": 0.346}, "well_over_the_free_gas_eV": {"r²SCAN+rVV10": -0.201, "HSE06+D3(BJ)": -0.148, "rev-vdW-DF2": -0.15, "RPBE+D3(0)": -0.167}, "well_within_the_opening_over_the_free_gas_eV": {"r²SCAN+rVV10": -0.41, "HSE06+D3(BJ)": -0.21, "rev-vdW-DF2": -0.25, "RPBE+D3(0)": -0.21}, "top_over_the_well_eV": {"r²SCAN+rVV10": 0.275, "HSE06+D3(BJ)": 0.39, "rev-vdW-DF2": 0.359, "RPBE+D3(0)": 0.514}, "top_over_the_well_within_the_opening_eV": {"r²SCAN+rVV10": 0.48, "HSE06+D3(BJ)": 0.45, "rev-vdW-DF2": 0.46, "RPBE+D3(0)": 0.56}}, "agreement": {"top_over_the_free_gas": "The 4 functionals span 0.27 eV (368% of r²SCAN+rVV10's value), and agree on the sign.", "well_over_the_free_gas": "The 4 functionals span 0.053 eV (26% of r²SCAN+rVV10's value), and agree on the sign."}, "the_gas's_vibrations_per_cm": {"about": "Harmonic, with the sheet held still, and negative where imaginary. Those under about 100 are within the noise.", "free": [1612, 3812, 3924], "at_the_top": [258, 268, 412, 426, 474, 1602, 3783, 3860], "along_the_path": -115}, "what_zero_point_energy_would_add_to_the_top_eV": 0.108, "rates": {"about": "Passages a second through one opening, from the gas at 1 bar, by harmonic transition-state theory with no tunnelling: the prefactor times exp(−top/kT). The prefactor has the ideal gas's free energy, and its vibrations and zero-point energy, free and at the top, with the sheet held still and soft or imaginary modes taken as at least 50 cm⁻¹. It counts one saddle, however many alike there are, and assumes that the opening is empty, so it's rough, by a factor of ten or more. A method whose rate would exceed that at which the gas arrives at the channel is left out.", "at_25_C": {"the_gas's_entropy_J_per_mol_K": 189, "log10_of_arrivals_per_s": 8.9, "log10_of_the_prefactor_per_s": 3.3, "log10_of_the_rate_per_s": {"r²SCAN+rVV10": 2.1, "HSE06+D3(BJ)": -0.8, "rev-vdW-DF2": -0.2, "RPBE+D3(0)": -2.5}, "spread_in_decades": 4.6}, "at_400_C": {"the_gas's_entropy_J_per_mol_K": 217, "log10_of_arrivals_per_s": 8.7, "log10_of_the_prefactor_per_s": 4.2, "log10_of_the_rate_per_s": {"r²SCAN+rVV10": 3.6, "HSE06+D3(BJ)": 2.4, "rev-vdW-DF2": 2.6, "RPBE+D3(0)": 1.6}, "spread_in_decades": 2.0}}, "well_before_the_top": {"height_A": 3.97, "tilt_degrees": 115, "own_bonds_A": ["O–H 0.965", "O–H 0.965"], "closest_contacts_A": ["H to O 2.29", "H to O 2.31", "H to Si 3.11", "H to Si 3.13"], "bader_charge_e": -0.01, "largest_move_of_a_sheet_atom_A": 0.05, "cell_moment_muB": 0, "gap_between_the_cells_levels_at_Γ_eV": {"r²SCAN+rVV10": 5.0, "HSE06+D3(BJ)": 6.37}}, "well_within_the_opening": {"height_A": 0.47, "tilt_degrees": 60, "own_bonds_A": ["O–H 0.969", "O–H 0.968"], "closest_contacts_A": ["H to O 2.21", "H to Si 2.73", "O to Si 3.15", "H to Si 2.82", "O to Si 3.21", "O to Si 3.21"], "bader_charge_e": -0.01, "widening_A": {"O": -0.04, "Si": 0.0}, "largest_move_of_a_sheet_atom_A": 0.07, "cell_moment_muB": 0, "gap_between_the_cells_levels_at_Γ_eV": {"r²SCAN+rVV10": 6.11, "HSE06+D3(BJ)": 7.35}}, "top_of_the_path": {"height_A": -2.19, "tilt_degrees": 180, "own_bonds_A": ["O–H 0.965", "O–H 0.965"], "closest_contacts_A": ["H to O 1.95", "H to O 1.95", "H to Si 2.65", "H to Si 2.66", "H to Si 2.66", "H to Si 2.66"], "bader_charge_e": -0.01, "widening_A": {"O": 0.01, "Si": 0.01}, "largest_move_of_a_sheet_atom_A": 0.11, "cell_moment_muB": 0, "gap_between_the_cells_levels_at_Γ_eV": {"r²SCAN+rVV10": 5.55, "HSE06+D3(BJ)": 6.88}, "energy_of_deforming_the_sheet_alone_eV": 0.11}, "path": {"about": "In r²SCAN+rVV10 on the quicker settings, with the smearing's entropy. Here energies count from the first image, in which the gas is already near the sheet, at about -0.05 eV from the free gas. The images include the saddles that were climbed. The others are only roughly relaxed, on springs, and can lie a few per cent over those. Of two humps that mirror each other only one was climbed. ", "images_height_A": [5.7, 4.98, 4.27, 3.51, 2.76, 2.18, 1.34, 0.82, 1.06, 1.35, 0.84, 0.27, -0.13, 0.08, -0.14, -0.81, -1.26, -2.19, -2.68, -3.48, -4.26, -4.99, -5.71], "images_eV": [0.0, -0.07, -0.13, -0.12, 0.04, 0.11, -0.03, -0.31, -0.09, -0.02, -0.22, -0.35, -0.32, -0.28, -0.33, -0.26, -0.05, 0.11, 0.06, -0.12, -0.14, -0.06, 0.0], "images_tilt_degrees": [157, 157, 136, 84, 13, 0, 13, 59, 13, 2, 39, 61, 106, 146, 138, 135, 179, 180, 132, 87, 47, 36, 37], "saddles": [{"height_A": 2.18, "eV": 0.11}, {"height_A": -2.19, "eV": 0.11}]}, "structures": {"about": "Cartesian positions in Å, from r²SCAN+rVV10, of the guest and then of 24 of the sheet's atoms about its way.", "cell": [[13.154, 4.557, 0.0], [-10.523, 9.113, 0.0], [0.0, 0.0, 18.0]], "empty": ["Si 0.00 3.04 1.61", "Si 0.00 3.04 -1.61", "O 1.33 2.30 2.15", "O 1.30 2.26 -2.15", "O 2.61 0.00 2.15", "O 2.65 0.00 -2.15", "O -1.30 2.26 2.15", "O -1.33 2.30 -2.15", "Si -2.63 -1.52 1.61", "O -2.63 -1.52 0.00", "Si -2.63 -1.52 -1.61", "Si 0.00 -3.04 1.61", "Si 0.00 -3.04 -1.61", "O -1.30 -2.26 2.15", "O -1.33 -2.30 -2.15", "Si -2.63 1.52 1.61", "O -2.63 1.52 0.00", "Si -2.63 1.52 -1.61", "O -2.65 0.00 2.15", "O -2.61 0.00 -2.15", "Si 2.63 -1.52 1.61", "O 2.63 -1.52 0.00", "O 1.33 -2.30 2.15", "O 1.30 -2.26 -2.15"], "well_before_the_top": ["O 0.04 0.00 4.00", "H -0.49 0.76 3.74", "H -0.49 -0.76 3.76", "Si 0.00 3.04 1.61", "Si 0.00 3.04 -1.62", "O 1.34 2.32 2.14", "O 1.29 2.24 -2.14", "O 2.62 0.00 2.14", "O 2.68 0.00 -2.14", "O -1.29 2.22 2.16", "O -1.34 2.32 -2.16", "Si -2.63 -1.52 1.60", "O -2.62 -1.52 -0.01", "Si -2.63 -1.52 -1.62", "Si 0.00 -3.04 1.61", "Si 0.00 -3.04 -1.62", "O -1.29 -2.23 2.16", "O -1.34 -2.32 -2.16", "Si -2.63 1.52 1.60", "O -2.62 1.52 -0.01", "Si -2.63 1.52 -1.62", "O -2.67 0.00 2.14", "O -2.59 0.00 -2.15", "Si 2.63 -1.52 1.62", "O 2.63 -1.53 0.01", "O 1.34 -2.33 2.15", "O 1.29 -2.24 -2.14"], "well_within_the_opening": ["O 0.00 -0.11 0.44", "H 0.00 0.02 1.40", "H -0.01 0.78 0.08", "Si 0.00 3.04 1.62", "Si 0.00 3.04 -1.62", "O 1.31 2.27 2.15", "O 1.33 2.30 -2.14", "O 2.64 0.00 2.14", "O 2.60 0.00 -2.14", "O -1.31 2.26 2.15", "O -1.30 2.24 -2.14", "Si -2.64 -1.52 1.60", "O -2.70 -1.55 0.00", "Si -2.64 -1.53 -1.61", "Si 0.00 -3.04 1.60", "Si 0.00 -3.04 -1.61", "O -1.31 -2.27 2.14", "O -1.30 -2.25 -2.13", "Si -2.64 1.52 1.61", "O -2.65 1.55 0.00", "Si -2.64 1.52 -1.61", "O -2.64 0.00 2.14", "O -2.67 0.00 -2.13", "Si 2.64 -1.52 1.60", "O 2.70 -1.54 0.00", "O 1.31 -2.27 2.13", "O 1.33 -2.31 -2.13"], "top_of_the_path": ["O 0.00 0.00 -2.13", "H -0.39 0.66 -2.71", "H 0.39 -0.67 -2.71", "Si 0.00 3.04 1.61", "Si 0.00 3.06 -1.61", "O 1.29 2.24 2.15", "O 1.35 2.36 -2.16", "O 2.67 0.00 2.14", "O 2.72 0.00 -2.16", "O -1.34 2.32 2.15", "O -1.32 2.28 -2.16", "Si -2.62 -1.52 1.60", "O -2.61 -1.51 -0.01", "Si -2.63 -1.52 -1.62", "Si 0.00 -3.04 1.61", "Si 0.00 -3.06 -1.61", "O -1.34 -2.32 2.14", "O -1.35 -2.36 -2.16", "Si -2.63 1.52 1.62", "O -2.63 1.52 0.00", "Si -2.64 1.51 -1.61", "O -2.58 0.00 2.15", "O -2.72 0.00 -2.16", "Si 2.63 -1.52 1.61", "O 2.62 -1.52 0.00", "O 1.29 -2.24 2.15", "O 1.32 -2.28 -2.16"]}, "run_times": ["r²SCAN+rVV10 relaxations of the perfect sheet's unit in VASP, at eight lattice constants (12 atoms): 2,775 s on 8 vCPUs (AMD EPYC).", "r²SCAN+rVV10 relaxation in VASP, with any trials of other spin states, 5 runs (84 to 87 atoms): 562 to 1,821 s each on 16 vCPUs (AMD EPYC, Intel Xeon).", "r²SCAN+rVV10 relaxation in VASP, with any trials of other spin states (3 atoms): 185 s on 8 vCPUs (AMD EPYC).", "a search for resting places and paths, by the learned potential PET-MAD-S 1.6 (87 atoms): 2,851 s on 8 vCPUs (AMD EPYC).", "r²SCAN+rVV10 relaxation of one image across its path, in VASP, 112 runs (87 atoms): 171 to 1,282 s each on 16 vCPUs (AMD EPYC, Intel Xeon).", "r²SCAN+rVV10 search for a saddle in VASP, with the guest's vibrations and any trials of other spin states there, 11 runs (87 atoms): 1,378 to 5,521 s each on 16 vCPUs (AMD EPYC, Intel Xeon).", "single points in VASP, with any trials of other spin states, by r²SCAN+rVV10, rev-vdW-DF2, RPBE+D3(0), 4 runs (84 to 87 atoms): 644 to 931 s each on 16 vCPUs (AMD EPYC).", "single points in VASP, with any trials of other spin states, by r²SCAN+rVV10, HSE06+D3(BJ), 4 runs (84 to 87 atoms): 429 to 1,018 s each on 32 vCPUs (AMD EPYC, Intel Xeon).", "single points in VASP, with any trials of other spin states, by r²SCAN+rVV10 (84 atoms): 405 s on 16 vCPUs (AMD EPYC).", "the guest's vibrations by finite differences, in r²SCAN+rVV10, in VASP (3 atoms): 719 s on 8 vCPUs (AMD EPYC).", "single points in VASP, with any trials of other spin states, by r²SCAN+rVV10, rev-vdW-DF2, RPBE+D3(0) (3 atoms): 243 s on 8 vCPUs (AMD EPYC).", "single points in VASP, with any trials of other spin states, by r²SCAN+rVV10, HSE06+D3(BJ) (3 atoms): 161 s on 8 vCPUs (AMD EPYC).", "single points in VASP, with any trials of other spin states, by r²SCAN+rVV10 (3 atoms): 125 s on 8 vCPUs (AMD EPYC)."]}